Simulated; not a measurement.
{"formula": "Cu2ZnSiSe4", "space_group": "I-4", "property": "large polarons", "method": {"name": "r²SCAN, by Fröhlich's model and Feynman's solution of it, from the band masses, the Born charges and the vibrations at Γ", "program": "dft", "known_error": "In our tests on six simple semiconductors and halides, the electrons' coupling lay within 20% of the value that follows from measurements in five (listed by Devreese, arXiv:cond-mat/0004497) and was half of it in CuCl (whose measured phonon we took from memory), and holes, edges of d or f bands and compounds of Pb, Bi or Po weren't tested."}, "notes": ["Spin–orbit coupling is left out. Where an edge is made of the levels of Se, other than s levels, it can change that carrier's mass severalfold, and the other values change with the mass.", "Masses are in electron masses, at the polar phonons' energy from each band edge, and α is the Fröhlich coupling. The model leaves out short-range forces, which can trap a carrier whatever its α.", "The remaining notes are on the crystal's structure and ground state.", "r²SCAN puts Cu's and Ag's filled d levels too high, so such a compound's gap is typically 0.6 to 1.1 eV too narrow, and can close."], "caution": "Some of these results are doubtful; see the notes after them.", "values": {"electron_frohlich_coupling": 0.189, "electron_polaron_binding_meV": 6.0, "electron_polaron_mass_m_e": 0.14, "hole_frohlich_coupling": 0.483, "hole_polaron_binding_meV": 15, "hole_polaron_mass_m_e": 0.89, "mean_longitudinal_polar_phonon_meV": 32}, "structure": {"cell": {"a": 5.56, "c": 10.938}, "sites": [["Cu", "2a", 0, 0, 0], ["Cu", "2c", 0, 0.5, 0.25], ["Zn", "2b", 0, 0, 0.5], ["Si", "2d", 0, 0.5, 0.75], ["Se", "8g", 0.2368, 0.2553, 0.8709]], "relaxed_in": "r²SCAN", "starting_structure": "a calculated one from the Materials Project"}, "ground_state": {"method": "r²SCAN", "program": "dft", "energy_above_hull_meV_per_atom": 0, "magnetic_order": "none"}, "notes_on_the_results": {"notes": ["ε∞ is 8.36 and ε₀ is 10.5, and 1/ε∞ − 1/ε₀, as a mean over directions, is 0.0243. The longitudinal polar modes that screen most lie between 19 and 50 meV.", "Electrons, at Γ: the conductivity mass is 0.14, and α uses ⟨√m⟩² = 0.13. Summed over the polar modes, α is 0.19, and with a mean phonon of 32 meV the length √(ħ/2mω) is 30.0 Å. The polaron is bound by 6.0 meV, and its mass is 0.14.", "Holes, at Γ: the conductivity mass is 0.82, and α uses ⟨√m⟩² = 0.89. Summed over the polar modes, α is 0.48, and with a mean phonon of 32 meV the length √(ħ/2mω) is 11.7 Å. The polaron is bound by 15.3 meV, and its mass is 0.89. By direction and band, the masses run from about 0.19 to 2.1 or more, so one mass stands for them only roughly.", "Each band within 0.12 eV of an edge is calculated out to 0.4 Å⁻¹ from it, and interpolated smoothly between the calculated directions. The conductivity mass is from the carriers' mean squared speed in those bands, by Boltzmann's weights. Their kT is set to two fifths of the phonons' energy, so that a parabolic band's current would be carried at that energy.", "For the coupling and the range of masses, a band is taken as a parabola in each direction, which understates α and the polaron's mass where it flattens further out. Where it doesn't reach the phonons' energy, the parabola is fitted where it comes nearest to that, and is rough. In the coupling, a split-off band counts by its Boltzmann factor at 300 K, or is left out if it's over 0.04 eV away and flat in some direction. A polaron's mass is the conductivity mass times the factor that Feynman's whole solution gives for the ellipsoid that best fits its band.", "With so narrow a calculated gap, ε∞ and a light band's mass can be far off, and the polarons' values with them."]}, "run_times": {"this_property": ["r²SCAN DFPT Γ-point phonons, permittivity and Born charges with their ground state (8 atoms, 128 k-points, 432-point k-mesh for the density and further k-points of its own for the field's response): 71 s on 16 vCPUs (AMD EPYC).", "r²SCAN single point with band energies, 2 runs (8 atoms, 4×4×4 k-mesh): 12 s (bands at 49 k-points) and 23 s (bands at 169 k-points) on 4 vCPUs.", "Together these used 21 vCPU-minutes."]}}